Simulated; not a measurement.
{"formula": "KMgH9C2O10", "space_group": "P-1", "property": "Seebeck coefficient against doping and temperature", "of": {"carriers": "holes"}, "method": {"name": "Boltzmann equation at a constant relaxation time, on HSE06's bands with spin–orbit coupling, as our own script fitted them to its levels and r²SCAN's", "program": "The DFT code and BoltzTraP2 26.3.1", "known_error": "In our only tests with gaps over 1 eV in r²SCAN, on three oxides and TiCoSb, whose gaps reach 2.2 eV, it fell short of all 14 measured coefficients, typically by a third."}, "notes": ["BoltzTraP2 interpolated the bands from 175 k-points that symmetry leaves distinct, and misses further points near the edges by about 1 meV.", "Each mass is that of one parabolic band with as many holes and the same conductivity or Seebeck coefficient.", "The values without an axis are for grains of all orientations side by side. In so low a symmetry the axes are the conductivity's principal ones, which are found anew at each doping and temperature.", "While one sign of carrier conducts, the coefficient depends on how the relaxation time changes with energy, and not on its length. The second set of values has scattering in proportion to the density of states, which in doped crystals missed measurements by more, nearly always falling short, and sometimes had the wrong sign.", "Doping only moves the Fermi level in the static crystal's bands, which is crude at 10²¹ per cm³. Phonon drag and polarons are left out, and whether the crystal can be so doped or so heated isn't calculated.", "The remaining notes are on the crystal's structure and ground state.", "The gap in r²SCAN is typically 20 to 30% too narrow, by our tests."], "caution": "Some of these results are doubtful; see the notes after them.", "structure": {"cell": {"a": 5.305, "b": 6.669, "c": 6.985, "alpha": 116.32, "beta": 90.55, "gamma": 107.5}, "sites": [["K", "1a", 0, 0, 0], ["Mg", "1h", 0.5, 0.5, 0.5], ["H", "1c", 0, 0.5, 0], ["H", "2i", 0.0034, 0.668, 0.4256], ["H", "2i", 0.195, 0.2061, 0.5991], ["H", "2i", 0.3639, 0.7472, 0.8734], ["H", "2i", 0.4245, 0.9176, 0.7609], ["C", "2i", 0.3722, 0.6938, 0.2024], ["O", "2i", 0.1374, 0.2714, 0.51], ["O", "2i", 0.1983, 0.6721, 0.0524], ["O", "2i", 0.2927, 0.5681, 0.2986], ["O", "2i", 0.3919, 0.1597, 0.7564], ["O", "2i", 0.4629, 0.7847, 0.7682]], "relaxed_in": "r²SCAN", "starting_structure": "a calculated one from the Materials Project"}, "values": {"net_doping_per_cm3": [1e+18, 1e+19, 1e+20, 1e+21], "seebeck_coefficient_microvolt_per_K": {"300 K": [797, 599, 400, 197], "600 K": [802, 604, 405, 199], "900 K": [808, 610, 410, 206]}, "seebeck_coefficient_with_scattering_by_density_of_states_microvolt_per_K": {"300 K": [802, 604, 406, 210], "600 K": [818, 619, 420, 216], "900 K": [824, 625, 426, 223]}, "seebeck_coefficient_by_axis_microvolt_per_K": {"best conducting": {"300 K": [803, 604, 405, 202], "600 K": [805, 607, 408, 202], "900 K": [810, 611, 412, 207]}, "second": {"300 K": [786, 587, 388, 186], "600 K": [796, 598, 399, 193], "900 K": [804, 605, 406, 202]}, "third": {"300 K": [780, 582, 383, 179], "600 K": [792, 594, 395, 189], "900 K": [802, 604, 406, 202]}}, "conductivity_over_relaxation_time_1e18_per_ohm_m_s": {"300 K": [0.0012, 0.012, 0.12, 1.1], "600 K": [0.00077, 0.0077, 0.076, 0.71], "900 K": [0.00056, 0.0056, 0.055, 0.51]}, "conductivity_over_relaxation_time_by_axis_1e18_per_ohm_m_s": {"best conducting": {"300 K": [0.0026, 0.026, 0.26, 2.4], "600 K": [0.0017, 0.017, 0.16, 1.5], "900 K": [0.0012, 0.012, 0.12, 1.1]}, "second": {"300 K": [0.00087, 0.0087, 0.086, 0.78], "600 K": [0.0005, 0.005, 0.05, 0.46], "900 K": [0.00035, 0.0035, 0.035, 0.32]}, "third": {"300 K": [0.00026, 0.0026, 0.025, 0.23], "600 K": [0.00014, 0.0014, 0.014, 0.13], "900 K": [9.9e-05, 0.00099, 0.0098, 0.089]}}, "fermi_level_below_the_valence_band_top_eV": {"300 K": [-0.2, -0.14, -0.08, -0.02], "600 K": [-0.43, -0.31, -0.19, -0.07], "900 K": [-0.67, -0.49, -0.31, -0.12]}, "conductivity_mass_in_electron_masses": {"300 K": [23, 23, 23, 25], "600 K": [37, 37, 37, 40], "900 K": [51, 51, 51, 55]}, "seebeck_mass_in_electron_masses": {"300 K": [11, 10, 10, 9.3], "600 K": [5.5, 5.5, 5.4, 4.8], "900 K": [3.8, 3.8, 3.8, 3.4]}, "highest_power_factor_over_relaxation_time_1e10_W_per_m_K2_s": {"300 K": 4.4, "600 K": 2.8, "900 K": 2.2}, "doping_at_that_power_factor_per_cm3": {"300 K": 9e+20, "600 K": 1e+21, "900 K": 1e+21}, "seebeck_coefficient_at_that_power_factor_microvolt_per_K": {"300 K": 204, "600 K": 203, "900 K": 206}, "gap_of_these_bands_eV": 7.03}, "ground_state": {"method": "r²SCAN", "program": "dft", "energy_above_hull_meV_per_atom": 1, "magnetic_order": "none"}, "notes_on_the_results": {"notes": ["The holes are so heavy that they may hop rather than move in bands, which the calculation assumes.", "The bands are r²SCAN's, corrected by a fit to HSE06's own levels at 46 k-points. Near the edges the fit misses a point that is left out of it by about 2 meV, on average.", "The bands have a gap of 7.03 eV, against a gap of 5.79 eV in r²SCAN with spin–orbit coupling.", "Within 0.3 eV of their top, the valence bands have maxima at a point near k = (0.31, 0.35, −0.3) (2 valleys). Here k is in the reciprocal axes of the conventional cell. Valleys with a barrier of under 15 meV between them count as one.", "The highest power factor is sought among the dopings of 10¹⁷ to 10²¹ per cm³ that give the coefficient the carriers' own sign, and leave the Fermi level within 0.5 eV of the gap. At 900 K it is still rising at one of those limits."]}, "run_times": {"this_property": ["r²SCAN+SOC single point with band energies, 5 runs (23 atoms, 60 k-points): from 9 s (bands at 7 k-points) to 38 s (bands at 102 k-points) on 16 vCPUs (AMD EPYC), summing to 1.8 min.", "Gaussian-process model of a hybrid's correction to the bands, 3 runs: 1 to 2 s each on 4 vCPUs (AMD EPYC), summing to 4 s.", "HSE06+SOC single point with band energies, 2 runs (23 atoms, 24 k-points, light settings): 71 s (bands at 14 k-points) and 77 s (bands at 18 k-points) on 16 vCPUs (AMD EPYC).", "BoltzTraP2, band interpolation and Boltzmann transport (23 atoms, 8 bands, 175 irreducible k-points): 6 s on 4 vCPUs (AMD EPYC).", "BoltzTraP2, band interpolation and search for valleys (23 atoms, 8 bands, 175 irreducible k-points): 3 s on 4 vCPUs (AMD EPYC).", "Together these used 70 vCPU-minutes."]}}